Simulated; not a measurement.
{"formula": "MnSe", "space_group": "F-43m", "property": "refractive index and optical absorption", "method": {"name": "r²SCAN by independent particles, moved to HSE06's gap, without excitons, local fields, phonons or spin–orbit coupling", "program": "dft", "known_error": "We have no test on magnets, and in our tests on 54 other crystals with direct gaps over 1.2 eV, it missed the refractive index measured below the gap by 3% on average."}, "notes": ["In a magnet one shift for all transitions is crude, and those within an ion's own shell, which colour many such crystals, are missing. Its magnetic order, with its orbitals, has less symmetry than the given structure, and so adds to any difference between polarisations. Domains, or warmth, would average that part out.", "The onsets share the error of HSE06's gap. In our tests on eight chalcogenides of divalent manganese, HSE06 missed the measured gap by 0.3 eV on average, and was about 1 eV too narrow in the one oxide.", "The remaining notes are on the crystal's structure and ground state.", "r²SCAN can choose the wrong magnetic order, or give one to a crystal that really has none."], "caution": "Some of these results are doubtful; see the notes after them.", "values": {"refractive_index_at_long_wavelengths": 2.35, "electronic_permittivity": 5.52, "refractive_index_at_589_nm": 2.49, "abbe_number": 12, "onset_of_direct_absorption_at_1_per_μm_eV": 3.58, "onset_above_band_gap_eV": 0.32, "onset_of_direct_absorption_at_10_per_μm_eV": 3.8, "direct_absorption_at_589_nm_per_μm": 0, "efficiency_of_an_ideal_solar_cell_0.5_μm_thick_by_direct_absorption_percent": 1.1}, "measured": ["Measured on MnSe (α, Fm-3m): electronic permittivity 8 (between 0.1 and 1.0 eV, infrared reflectivity dispersion analysis).", "Measured on MnSe (Fm-3m): refractive index 3.12 (at 589 nm).", "Measured on MnSe (Fm-3m): refractive index 2.83 (extrapolated to infinite wavelength).", "Measured on MnSe (Fm-3m): refractive index 2.83 (long-wavelength limit, n infinity)."], "structure": {"cell": {"a": 5.841}, "sites": [["Mn", "4a", 0, 0, 0], ["Se", "4c", 0.25, 0.25, 0.25]], "relaxed_in": "r²SCAN", "starting_structure": "a measured one from the Crystallography Open Database"}, "ground_state": {"method": "r²SCAN", "program": "dft", "energy_above_hull_meV_per_atom": 0, "magnetic_order": "antiferromagnetic"}, "notes_on_the_results": {"notes": ["Every transition is moved up by 1.03 eV, which makes the least direct gap 3.26 eV, as in HSE06. That is also its band gap.", "The transition across r²SCAN's least direct gap is forbidden or nearly so: its Kane energy 2|p|²/m is under 0.01 eV. The first transition at that point whose mean Kane energy is 1 eV or more lies 0.57 eV higher.", "Direct absorption that is under 1 per μm, but can still matter in a thick piece, begins at the least direct gap of 3.26 eV.", "The polarisations' onsets lie close together: their spread, from where one reaches 1 per μm to where all do, is 0.02 eV.", "Up to 10 eV, the mean ε₂, smoothed, has peaks of 9.6 at 4.3 eV, 8.5 at 5.1 eV, 6.2 at 7.6 eV and 6.7 at 9.3 eV.", "The order of its spins splits polarisations that the given structure makes alike, so the spread of the onsets is unsure, and the birefringence may owe something to that order.", "The remaining notes are on the crystal's structure and ground state.", "In its magnetic order, a distortion strains the crystal by up to 0.4%, which is averaged out in the structure that is given.", "Without a U, the gap in r²SCAN of a compound with moments on an open d shell can be several times too narrow."]}, "run_times": {"this_property": ["HSE06 single point with band energies (8 atoms, 32 k-points, bands at 3 k-points, spin-polarised): 40 s on 16 vCPUs (AMD EPYC).", "r²SCAN single point with independent-particle optics, 2 runs (8 atoms, 256 k-points, spin-polarised): 51 s (1 k-point for the optics, 35 empty bands) and 5.2 min (57 empty bands) on 4 vCPUs (AMD EPYC).", "Together these used 35 vCPU-minutes."]}}